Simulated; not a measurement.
{"formula": "Rb2UO4", "space_group": "I4/mmm", "property": "refractive index and optical absorption", "method": {"name": "r²SCAN by independent particles, moved to HSE06's gap, without excitons, local fields, phonons or spin–orbit coupling", "program": "dft", "known_error": "In our tests on 54 crystals with direct gaps over 1.2 eV, it missed the refractive index measured below the gap by 3% on average, while Abbe numbers were about a quarter too high, and absorption near the edge was often only half the measured."}, "notes": ["The onsets share the error of HSE06's gap. In our three tests on gaps that end in an empty f level, HSE06 without spin–orbit coupling lay 0 to 1.1 eV above the measured optical gap.", "Coordinates of k are in the reciprocal axes of the conventional cell.", "The remaining notes are on the crystal's structure and ground state.", "Where empty 5f levels set the gap, that in r²SCAN can be far narrower than a hybrid functional's, and we haven't tested it against measurement.", "With spin–orbit coupling a gap in r²SCAN is usually too narrow, so it needn't be nearer the real one than the gap without."], "caution": "Some of these results are doubtful; see the notes after them.", "values": {"refractive_index_at_long_wavelengths": 1.85, "electronic_permittivity": 3.42, "refractive_index_at_589_nm": 1.89, "birefringence_at_long_wavelengths": 0.019, "birefringence_at_589_nm": 0.003, "abbe_number": 28, "onset_of_direct_absorption_at_1_per_μm_eV": 4.64, "onset_above_band_gap_eV": 0.84, "onset_of_direct_absorption_at_10_per_μm_eV": 4.68, "direct_absorption_at_589_nm_per_μm": 0, "efficiency_of_an_ideal_solar_cell_0.5_μm_thick_by_direct_absorption_percent": 0.0}, "structure": {"cell": {"a": 4.363, "c": 13.939}, "sites": [["Rb", "4e", 0, 0, 0.3468], ["U", "2a", 0, 0, 0], ["O", "4c", 0, 0.5, 0], ["O", "4e", 0, 0, 0.1384]], "relaxed_in": "r²SCAN", "starting_structure": "a calculated one from the Materials Project"}, "ground_state": {"method": "r²SCAN", "program": "dft", "energy_above_hull_meV_per_atom": 0, "magnetic_order": "none"}, "notes_on_the_results": {"notes": ["Every transition is moved up by 1.76 eV, which makes the least direct gap 3.96 eV, as in HSE06. The band gap in HSE06 is 3.80 eV, and without phonons nothing is absorbed between the two.", "The transition across r²SCAN's least direct gap, at the zone-boundary point k = (0, 0, 1), is forbidden or nearly so: its Kane energy 2|p|²/m is under 0.01 eV. No transition at that point up to 3.0 eV higher has a mean Kane energy of 1 eV.", "Direct absorption that is under 1 per μm, but can still matter in a thick piece, begins at the least direct gap of 3.96 eV.", "Some polarisation reaches 1 per μm at 4.63 eV, and at 4.87 eV all of them do, a spread of 0.23 eV. By axis, it is first reached at 4.63 eV across c and 4.87 eV along c.", "Up to 11 eV, the mean ε₂, smoothed, has 6 peaks, of which the lowest in energy and the most prominent are 3.5 at 4.9 eV, 3.7 at 7.2 eV, 3.2 at 8.9 eV and 3.8 at 9.4 eV.", "With an empty 5f shell, the real absorption can begin far under HSE06's gap. UO₃'s begins about 1 eV under it (Wei et al., Chem. Sci. 16, 6744, 2025), and uranyl salts absorb from 2.5 eV (Skrodzki et al., Sci. Rep. 8, 11629, 2018), though our HSE06 gives UO₂F₂ a gap of 5.0 eV. If p, d or f levels of uranium form a band edge, spin–orbit coupling mixes them, which can brighten a weak or forbidden transition, though not one that parity forbids, and can shrink the spread between polarisations. r²SCAN misplaces the f levels of uranium, so the transitions from or to them are unreliable.", "Spin–orbit coupling, which is left out, narrows the least direct gap by 0.39 eV, and may move the onsets by as much. A solar cell's efficiency could be far from this one.", "The remaining notes are on the crystal's structure and ground state.", "Learned potentials relaxed some other structures of this formula and put them higher, and DFT didn't calculate them, so one may still be lower."]}, "run_times": {"this_property": ["HSE06 single point with band energies (7 atoms, 64 k-points, bands at 2 k-points): 4.8 min on 16 vCPUs (AMD EPYC).", "r²SCAN single point with independent-particle optics, 2 runs (7 atoms, 147 k-points): 7 s (1 k-point for the optics, 24 empty bands) and 40 s (39 empty bands) on 4 vCPUs (AMD EPYC).", "Together these used 79 vCPU-minutes."]}}